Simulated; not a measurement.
{"material": "Ni(111) on C-ended MoC(0001) (tungsten carbide structure)", "family": "metal films on ceramics with which they would react", "design": {"metal": "Ni(111)", "substrate": "MoC(0001):C"}, "interface": "Ni(111) on C-ended MoC(0001) (tungsten carbide structure)", "metal_structure": "fcc", "model": "A clean film on a clean face, at 0 K. It is strained to a common cell with at least six of its atoms to a layer, and never to a smaller one or a multiple of that, even where the two lattices match, so it usually meets the face at many different sites. The work of adhesion is the work to part them, or twice the metal's surface energy if that is less. The contact angle follows from it by the Young–Dupré equation.", "method": "r²SCAN+rVV10 with PAW at 450 eV, in the DFT code. The learned potential PET-MAD searched for the face's reconstruction and the film's placing, and DFT relaxed the lowest that it found, with the ceramic's lower half held and the film's outer layers rigid. There is no dipole correction. Each material's crystal and surface energy, and an insulator's band edges, were calculated once beforehand, and aren't among this design's timed runs.", "check_against_measurements": {"summary": "This method failed its check. On 45 pairs that would react, changes in the work of adhesion were 1.3 J/m² from those of liquid drops, mostly read at second hand, where 0.45 was allowed and predicting none gives 0.94. Under half of the large changes had the right sign. The drops' works were divided by 0.78, for temperature. A real drop lies on the products of its reaction, while this film lies on the unreacted crystal. The angle was not scored, and the height and any barrier are unchecked.", "properties": {}}, "warnings": ["This face's ending names its highest atoms, or an ionic crystal's highest cation, which needn't make up its whole outer plane.", "The pair was screened for reactions by a potential with no spin, which can miss this metal's."], "work_of_adhesion_J_per_m2": 4.94, "work_to_part_J_per_m2": 6.09, "work_to_part_before_sides_relax_J_per_m2": 7.22, "work_to_part_by_PET_MAD_J_per_m2": 6.53, "given_back_as_sides_relax_J_per_m2": {"film": 0.26, "ceramic": 0.87}, "contact_angle_degrees": 0, "metal_surface_energy_J_per_m2": 2.47, "ceramic_surface_energy_mean_of_both_faces_J_per_m2": 5.04, "first_layer_above_highest_ceramic_atom_angstrom": 1.38, "first_layer_to_nearest_ceramic_atom": {"Ni–Mo": {"least_angstrom": 2.65, "mean_angstrom": 2.84, "film_atoms": 13, "film_atoms_near_the_least": 10, "near_means_within_angstrom": 0.35}, "Ni–C": {"least_angstrom": 1.78, "mean_angstrom": 1.86, "film_atoms": 13, "film_atoms_near_the_least": 13, "near_means_within_angstrom": 0.35}}, "in_the_top_angstrom_of_a_cell_of_the_bare_face": "1 C", "area_angstrom2": 65.8, "film_principal_strains": [-0.0135, -0.0135], "angle_as_laid_between_film_shortest_in_plane_bond_and_face_shortest_repeat_degrees": 13.9, "k_mesh": [4, 4, 1], "crystals": ["MoC is indexed in P-6m2, with a = 2.906 Å, c = 2.815 Å, as DFT relaxed it. It started from the Materials Project's entry mp-2305, which PET-MAD relaxed first."], "structure_relaxed_by_PET_MAD": {"cell_angstrom": [[8.718, 0.0, 0.0], [-4.359, 7.55, 0.0], [0.0, 0.0, 25.391]], "elements": ["Mo", "Mo", "Mo", "Mo", "Mo", "Mo", "Mo", "Mo", "Mo", "C", "C", "C", "C", "C", "C", "C", "C", "C", "Mo", "Mo", "Mo", "Mo", "Mo", "Mo", "Mo", "Mo", "Mo", "C", "C", "C", "C", "C", "C", "C", "C", "C", "Mo", "Mo", "Mo", "Mo", "Mo", "Mo", "Mo", "Mo", "Mo", "C", "C", "C", "C", "C", "C", "C", "C", "C", "Ni", "Ni", "Ni", "Ni", "Ni", "Ni", "Ni", "Ni", "Ni", "Ni", "Ni", "Ni", "Ni", "Ni", "Ni", "Ni", "Ni", "Ni", "Ni", "Ni", "Ni", "Ni", "Ni", "Ni", "Ni", "Ni", "Ni", "Ni", "Ni", "Ni", "Ni", "Ni", "Ni", "Ni", "Ni", "Ni", "Ni", "Ni", "Ni", "Ni", "Ni", "Ni", "Ni", "Ni", "Ni", "Ni", "Ni", "Ni", "Ni", "Ni", "Ni", "Ni"], "positions_angstrom": [[0.0, 0.0, 5.5], [-1.453, 2.517, 5.5], [-2.906, 5.034, 5.5], [2.906, 0.0, 5.5], [1.453, 2.517, 5.5], [0.0, 5.034, 5.5], [5.812, 0.0, 5.5], [4.359, 2.517, 5.5], [2.906, 5.034, 5.5], [0.0, 1.678, 6.826], [-1.453, 4.194, 6.826], [-2.906, 6.711, 6.826], [2.906, 1.678, 6.826], [1.453, 4.194, 6.826], [0.0, 6.711, 6.826], [5.812, 1.678, 6.826], [4.359, 4.194, 6.826], [2.906, 6.711, 6.826], [0.0, 0.0, 8.279], [-1.453, 2.517, 8.279], [-2.906, 5.033, 8.279], [2.906, 0.0, 8.279], [1.453, 2.517, 8.279], [-0.0, 5.033, 8.279], [5.812, 0.0, 8.279], [4.359, 2.517, 8.279], [2.906, 5.033, 8.279], [0.019, 1.673, 9.698], [-1.466, 4.182, 9.698], [-2.909, 6.686, 9.686], [2.888, 1.676, 9.655], [1.45, 4.214, 9.698], [0.013, 6.697, 9.656], [5.819, 1.696, 9.656], [4.341, 4.212, 9.687], [2.931, 6.719, 9.686], [4.402, 7.556, 11.168], [7.256, 2.493, 11.126], [5.798, 4.998, 11.168], [-1.422, 7.526, 11.08], [1.482, 2.523, 11.124], [-0.017, 5.057, 11.125], [1.46, 7.589, 11.08], [4.323, 2.505, 11.08], [2.882, 5.066, 11.168], [0.152, 1.699, 12.436], [-1.515, 4.054, 12.437], [-2.697, 6.624, 12.435], [2.93, 1.561, 12.44], [1.356, 4.323, 12.439], [0.087, 6.796, 12.44], [5.697, 1.717, 12.44], [4.173, 4.056, 12.438], [2.881, 6.94, 12.433], [1.306, 7.845, 13.678], [3.593, 8.442, 13.78], [2.117, 10.338, 13.789], [0.43, 12.122, 14.035], [3.004, 6.149, 14.03], [5.969, 9.257, 13.788], [4.355, 10.909, 13.418], [2.595, 12.799, 13.784], [5.262, 6.906, 14.032], [-0.186, 9.804, 13.676], [6.87, 11.483, 13.784], [9.336, 5.582, 13.79], [7.581, 7.528, 13.675], [1.63, 6.639, 15.895], [3.981, 7.243, 15.963], [2.322, 8.961, 15.84], [0.69, 10.688, 15.897], [-1.008, 12.424, 15.964], [6.372, 7.851, 15.895], [4.659, 9.564, 15.82], [3.03, 11.316, 15.822], [5.718, 5.514, 15.964], [8.709, 8.393, 15.802], [7.051, 10.128, 15.842], [5.362, 11.85, 15.823], [8.036, 6.09, 15.841], [2.003, 5.296, 17.89], [4.35, 5.877, 17.89], [2.673, 7.619, 17.89], [0.997, 9.361, 17.89], [-0.68, 11.104, 17.89], [6.697, 6.458, 17.89], [5.02, 8.2, 17.89], [3.344, 9.942, 17.89], [1.667, 11.684, 17.89], [9.044, 7.038, 17.89], [7.368, 8.781, 17.89], [5.691, 10.523, 17.89], [4.014, 12.265, 17.89], [1.332, 8.006, 19.891], [3.679, 8.587, 19.891], [2.003, 10.329, 19.891], [0.326, 12.072, 19.891], [3.009, 6.264, 19.891], [6.026, 9.168, 19.891], [4.35, 10.91, 19.891], [2.673, 12.652, 19.891], [5.356, 6.845, 19.891], [-0.344, 9.749, 19.891], [6.697, 11.491, 19.891], [9.379, 5.683, 19.891], [7.703, 7.426, 19.891]]}, "structure_relaxed_by_DFT": {"cell_angstrom": [[8.718, 0.0, 0.0], [-4.359, 7.55, 0.0], [0.0, 0.0, 25.391]], "elements": ["Mo", "Mo", "Mo", "Mo", "Mo", "Mo", "Mo", "Mo", "Mo", "C", "C", "C", "C", "C", "C", "C", "C", "C", "Mo", "Mo", "Mo", "Mo", "Mo", "Mo", "Mo", "Mo", "Mo", "C", "C", "C", "C", "C", "C", "C", "C", "C", "Mo", "Mo", "Mo", "Mo", "Mo", "Mo", "Mo", "Mo", "Mo", "C", "C", "C", "C", "C", "C", "C", "C", "C", "Ni", "Ni", "Ni", "Ni", "Ni", "Ni", "Ni", "Ni", "Ni", "Ni", "Ni", "Ni", "Ni", "Ni", "Ni", "Ni", "Ni", "Ni", "Ni", "Ni", "Ni", "Ni", "Ni", "Ni", "Ni", "Ni", "Ni", "Ni", "Ni", "Ni", "Ni", "Ni", "Ni", "Ni", "Ni", "Ni", "Ni", "Ni", "Ni", "Ni", "Ni", "Ni", "Ni", "Ni", "Ni", "Ni", "Ni", "Ni", "Ni", "Ni", "Ni", "Ni"], "positions_angstrom": [[0.0, 0.0, 5.5], [-1.453, 2.517, 5.5], [-2.906, 5.034, 5.5], [2.906, 0.0, 5.5], [1.453, 2.517, 5.5], [0.0, 5.034, 5.5], [5.812, 0.0, 5.5], [4.359, 2.517, 5.5], [2.906, 5.034, 5.5], [0.0, 1.678, 6.826], [-1.453, 4.194, 6.826], [-2.906, 6.711, 6.826], [2.906, 1.678, 6.826], [1.453, 4.194, 6.826], [0.0, 6.711, 6.826], [5.812, 1.678, 6.826], [4.359, 4.194, 6.826], [2.906, 6.711, 6.826], [0.0, 0.0, 8.279], [-1.453, 2.517, 8.279], [-2.906, 5.033, 8.279], [2.906, 0.0, 8.279], [1.453, 2.517, 8.279], [0.0, 5.033, 8.279], [5.812, 0.0, 8.279], [4.359, 2.517, 8.279], [2.906, 5.033, 8.279], [0.01, 1.674, 9.658], [-1.46, 4.188, 9.658], [-2.909, 6.697, 9.646], [2.894, 1.676, 9.633], [1.451, 4.204, 9.659], [0.007, 6.702, 9.634], [5.816, 1.688, 9.633], [4.348, 4.205, 9.646], [2.92, 6.715, 9.646], [4.398, 7.558, 11.152], [7.263, 2.488, 11.116], [5.798, 4.996, 11.152], [-1.425, 7.534, 11.076], [1.479, 2.53, 11.116], [-0.025, 5.05, 11.116], [1.452, 7.584, 11.076], [4.33, 2.5, 11.075], [2.88, 5.063, 11.152], [0.132, 1.71, 12.392], [-1.493, 4.066, 12.392], [-2.75, 6.64, 12.345], [2.937, 1.594, 12.397], [1.36, 4.295, 12.392], [0.055, 6.782, 12.396], [5.724, 1.693, 12.396], [4.216, 4.09, 12.347], [2.888, 6.887, 12.346], [1.311, 7.878, 13.707], [3.612, 8.473, 13.779], [2.085, 10.35, 13.752], [0.41, 12.116, 13.97], [3.014, 6.175, 13.971], [5.979, 9.223, 13.754], [4.358, 10.909, 13.442], [2.617, 12.774, 13.776], [5.285, 6.89, 13.971], [-0.213, 9.788, 13.706], [6.841, 11.485, 13.78], [9.367, 5.606, 13.755], [7.614, 7.513, 13.706], [1.648, 6.637, 15.859], [3.988, 7.236, 15.917], [2.33, 8.966, 15.819], [0.694, 10.701, 15.858], [-0.995, 12.428, 15.917], [6.37, 7.842, 15.859], [4.668, 9.561, 15.808], [3.032, 11.315, 15.808], [5.718, 5.517, 15.916], [8.715, 8.394, 15.794], [7.054, 10.128, 15.82], [5.37, 11.854, 15.809], [8.044, 6.087, 15.819], [2.009, 5.297, 17.86], [4.356, 5.878, 17.86], [2.68, 7.62, 17.86], [1.003, 9.362, 17.86], [-0.673, 11.105, 17.86], [6.704, 6.459, 17.86], [5.027, 8.201, 17.86], [3.35, 9.943, 17.86], [1.674, 11.686, 17.86], [9.051, 7.04, 17.86], [7.374, 8.782, 17.86], [5.698, 10.524, 17.86], [4.021, 12.266, 17.86], [1.339, 8.007, 19.861], [3.686, 8.588, 19.861], [2.009, 10.33, 19.861], [0.333, 12.073, 19.861], [3.015, 6.265, 19.861], [6.033, 9.169, 19.861], [4.356, 10.911, 19.861], [2.68, 12.654, 19.861], [5.362, 6.846, 19.861], [-0.338, 9.75, 19.861], [6.704, 11.492, 19.861], [9.386, 5.684, 19.861], [7.71, 7.427, 19.861]]}, "work_of_adhesion_is_capped": "The calculated work to part is larger than the metal's own work of cohesion, so the work of adhesion is the latter. The work to part is the interface's, and a margin of under about 0.1 J/m² doesn't settle which would break first.", "notes_on_the_results": {"warnings": ["By PET-MAD's energies of known phases, these two would react, by 0.06 eV an atom. This is their contact before any new phase has grown."]}, "run_times": ["search of a film's placings with PET-MAD (106 atoms): 83 s on 16 vCPUs (AMD EPYC).", "r²SCAN+rVV10 relaxation of a slab (106 atoms): 844 s on 60 vCPUs (Intel Xeon).", "r²SCAN+rVV10 relaxation of a slab, 4 runs (52 to 54 atoms): 73 to 963 s each on 16 vCPUs (AMD EPYC, Intel Xeon)."]}